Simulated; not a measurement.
{"formula": "Li2BeSiSe4", "space_group": "I-4", "property": "refractive index and optical absorption", "method": {"name": "r²SCAN by independent particles, moved to HSE06's gap, without excitons, local fields, phonons or spin–orbit coupling", "program": "dft", "known_error": "In our tests on 54 crystals with direct gaps over 1.2 eV, it missed the refractive index measured below the gap by 3% on average, while Abbe numbers were about a quarter too high, and absorption near the edge was often only half the measured."}, "notes": ["The onsets share the error of HSE06's gap. In our tests on 150 semiconductors to which it gave 1 to 4 eV, HSE06 missed the measured gap by 0.3 eV on average, and was up to about 1 eV too narrow in ionic ones.", "The remaining notes are on the crystal's structure and ground state.", "The gap in r²SCAN is typically 20 to 30% too narrow, by our tests."], "caution": "Some of these results are doubtful; see the notes after them.", "values": {"refractive_index_at_long_wavelengths": 2.27, "electronic_permittivity": 5.14, "refractive_index_at_589_nm": 2.37, "refractive_index_at_589_nm_by_polarisation": {"across c": 2.36, "along c": 2.38}, "birefringence_at_long_wavelengths": 0.012, "birefringence_at_589_nm": 0.02, "abbe_number": 18, "onset_of_direct_absorption_at_1_per_μm_eV": 4.13, "onset_above_band_gap_eV": 0.55, "onset_of_direct_absorption_at_10_per_μm_eV": 4.27, "direct_absorption_at_589_nm_per_μm": 0, "efficiency_of_an_ideal_solar_cell_0.5_μm_thick_by_direct_absorption_percent": 0.0}, "structure": {"cell": {"a": 5.799, "c": 10.02}, "sites": [["Li", "2a", 0, 0, 0], ["Li", "2c", 0, 0.5, 0.25], ["Be", "2b", 0, 0, 0.5], ["Si", "2d", 0, 0.5, 0.75], ["Se", "8g", 0.2079, 0.2505, 0.6211]], "relaxed_in": "r²SCAN", "starting_structure": "a calculated one from the Alexandria database"}, "ground_state": {"method": "r²SCAN", "program": "dft", "energy_above_hull_meV_per_atom": 0, "magnetic_order": "none"}, "notes_on_the_results": {"notes": ["Every transition is moved up by 0.44 eV, which makes the least direct gap 3.58 eV, as in HSE06. That is also its band gap.", "The transition across r²SCAN's least direct gap, at Γ, is forbidden or nearly so: its Kane energy 2|p|²/m is under 0.01 eV. The first transition at that point whose mean Kane energy is 1 eV or more lies 0.59 eV higher.", "Direct absorption that is under 1 per μm, but can still matter in a thick piece, begins at the least direct gap of 3.58 eV.", "The polarisations' onsets lie close together: their spread, from where one reaches 1 per μm to where all do, is 0.02 eV.", "Up to 11 eV, the mean ε₂, smoothed by 0.1 eV, has peaks of 11 at 5.9 eV and 9.5 at 7.4 eV.", "Spin–orbit coupling, which is left out, narrows the band gap by 0.07 eV, and may move the onsets by as much."]}, "run_times": {"this_property": ["HSE06 single point with band energies (8 atoms, 32 k-points, bands at 5 k-points): 11 s on 16 vCPUs (Intel Xeon).", "r²SCAN single point with independent-particle optics (8 atoms, 5×5×5 k-mesh, 71 bands, k·p interpolation between the k-points): 50 s on 4 vCPUs (Intel Xeon).", "r²SCAN single point with independent-particle optics (8 atoms, 5×5×5 k-mesh, 1 k-point for the optics, 16 empty bands): 23 s on 4 vCPUs (Intel Xeon).", "Together these used 7.8 vCPU-minutes."]}}